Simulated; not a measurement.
{"formula": "AgBO2", "space_group": "C2/m", "property": "spin–orbit splittings at the band edges", "method": {"name": "r²SCAN with spin–orbit coupling", "program": "dft", "known_error": "In our tests on 11 semiconductors with no atom heavier than tellurium, r²SCAN's split-off energies were typically 5% under the measured ones (in Carrier and Wei, arXiv:cond-mat/0403409), while its gaps are usually too narrow, and its spin splittings have had only one test against measurement (Sakano et al., arXiv:1205.3005)."}, "notes": ["The bands, and so the gap, were made self-consistent with spin–orbit coupling, with no atom moved.", "The crystal has an inversion, which with time reversal keeps every level twofold, so no band's spins are split.", "Coordinates of k are in the reciprocal axes of the conventional cell.", "The remaining notes are on the crystal's structure and ground state.", "r²SCAN puts Cu's and Ag's filled d levels too high, so such a compound's gap is typically 0.8 to 1.5 eV too narrow, and can close."], "caution": "The crystal's structure or ground state is in some doubt; see the notes after the results.", "structure": {"cell": {"a": 10.089, "b": 4.033, "c": 5.128, "beta": 109.94}, "sites": [["Ag", "4i", 0.1898, 0, 0.6272], ["B", "4g", 0, 0.2514, 0], ["O", "4i", 0.0215, 0, 0.2206], ["O", "4i", 0.3886, 0, 0.968]], "relaxed_in": "r²SCAN", "starting_structure": "a calculated one from the Alexandria database"}, "values": {"r²SCAN_gap_without_the_coupling_eV": 2.04, "r²SCAN_gap_with_the_coupling_eV": 2.03, "valence_top_at": "near k = (0.33, 0, 0.03)", "conduction_bottom_at": "Γ", "valence_spin_splitting_meV": 0, "valence_spin_splitting_coefficient_α_eV_Å": 0, "conduction_spin_splitting_meV": 0, "conduction_spin_splitting_coefficient_α_eV_Å": 0}, "ground_state": {"method": "r²SCAN", "program": "dft", "energy_above_hull_meV_per_atom": 76, "magnetic_order": "none"}, "notes_on_the_results": {"notes": ["Without the coupling, neither edge is a threefold level that lies clear of the other bands, so no split-off energy is given.", "The remaining notes are on the crystal's structure and ground state.", "Another structure of this formula, one from the Materials Project in space group Pbcn, lies 76 meV per atom below the crystal."]}, "run_times": {"this_property": ["r²SCAN+SOC single point with band energies (8 atoms, 100 k-points, with a search for the band edges over many further k-points): 16 s on 16 vCPUs (Intel Xeon)."]}}